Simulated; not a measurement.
{"material": "amorphous SiO₂/largely crystalline HfO₂ with an oxide layer of 75% Sr and 25% Ho", "family": "dipole layers between amorphous silica and largely crystalline hafnia", "design": {"dopant": "Sr", "codopant": "Ho", "share": 25}, "added_cations_1e14_per_cm2": {"Ho": 1.81, "Sr": 5.44}, "method": "Learned potentials made this structure. NEP89 quenched the two films, and PET-MAD relaxed them, and then, with every mass set to 25 u, melted the middle of the stack at 5000 K, held it at 3200 K for 4.5 ps, cooled it to 1400 K in 9 ps and then to 100 K, and relaxed it. r²SCAN in our DFT code at 500 eV (PAW, Γ point, dipole correction) then relaxed it for up to 12 steps, towards 0.12 eV/Å. Atoms tagged 0 stayed where the potentials put them, and those tagged 2 moved as one body. The undoped stacks' and crystalline oxides' values were calculated beforehand in our DFT code, with the same PAW files. A threshold shift is the vacuum step of a blank, which is the same stack with a layer of HfO₂, less this stack's. The learned potential is poor for open 4f shells, so it melted Y in place of Ho, and only the DFT relaxation tells the two apart. There Ho is trivalent, with its 4f electrons held in the core, so their levels are left out of the gap.", "check_against_measurements": "This method missed its check: for six elements, differences between mean shifts were 0.32 V off, where 0.25 was allowed and predicting no change gives 0.44. That supports a large change's direction, and not its size. The other quantities are unchecked. No measured shift was compared for Ho. Measured with Sr alone, in other stacks: the most negative of five caps of unknown dose (Kirsch et al., Applied Physics Letters, 2008), whose shifts were 0.25 to 0.6 V in size (Sivasubramani et al., VLSI Symposium 2007).", "limits": "There is no silicon channel, gate metal or fixed charge, and the layer was put at the interface by hand. The potentials have no explicit long-range electrostatics. PET-MAD's energies favour large dipoles more than r²SCAN's do, so it probably exaggerates differences between layers. The slab's free faces can set its gap. The melt's height is fixed by an assumed volume for each oxide, which the added thickness mostly repeats.", "note": "This is one small glass. Its step scatters from glass to glass by 0.6 to 1.2 V, depending on the layer, so only the mean of many is a prediction. A state's shares are as our DFT code divides it among the atoms, and another division would give other shares.", "caution": "Some of these results are doubtful; see the notes after them.", "zero_of_the_shifts": "The blank only adds HfO₂ to HfO₂, which should shift nothing, yet its vacuum step lies 0.26 ± 0.05 V from that of the stack with no layer, for an unknown cause. So the zero of these shifts is unsure by about that much, and those from the blank were mostly more negative than the measured ones.", "threshold_shift_of_all_cells_V": {"mean": -0.954, "standard_error": 0.081, "cells": 128, "mean_from_the_stack_with_no_layer": -0.689}, "r2SCAN": {"vacuum_step_hafnia_less_silica_eV": -0.309, "slab_gap_eV": 4.048, "highest_filled_state_shares": {"O": 0.95, "Si": 0.0, "Hf": 0.04, "Sr": 0.01, "Ho": 0.0}, "lowest_empty_state_shares": {"O": 0.62, "Si": 0.08, "Hf": 0.02, "Sr": 0.26, "Ho": 0.02}, "threshold_shift_V": -0.921, "largest_force_left_eV_per_angstrom": 0.044, "dopants": {"Ho": {"effective_coordination_number": 5.07, "oxygen_bond_angstrom": 2.266, "share_of_its_oxygens_on_Si": 0.11, "share_of_its_oxygens_on_Hf": 0.78}, "Sr": {"effective_coordination_number": 4.7, "oxygen_bond_angstrom": 2.518, "share_of_its_oxygens_on_Si": 0.32, "share_of_its_oxygens_on_Hf": 0.64}}, "Si_O_Si_bridges": 45, "oxygens_on_one_Si": 6, "O_O_bonds": 0}, "structure_from_the_learned_potentials": {"cell_angstrom": [10.5, 10.5, 29.0], "elements": "O Si O O Si Si O O O O O Si O Si O Si O O Si O O O O Si Si O Si O Si O Si O O O Si Si O O Si O O O Si O Si O Si Si Si O O O Si Si O O O Si O O O O O O O Si O O O O O O O O O Hf Hf O O O O O O O O Hf O O O O O O O Hf O O O O O O Hf Hf O O O O Hf O Hf Hf O O O Hf Hf O O O O Hf O O O Hf O Hf O O O Hf Hf Hf O Hf O Hf O Hf Hf Hf Hf O O Hf O O Sr O O Sr Sr Sr O O Ho O O O Ho Sr Sr", "tags": "10000011001001100010110110111100101010111001000100110000111000100000101021221112222212211222121221111221111112211112122111212222222222111122111111111111111111111", "positions_angstrom": [[8.26, 9.462, 9.558], [5.124, 1.172, 6.158], [5.323, 3.706, 8.496], [8.865, 1.651, 5.861], [7.66, 2.62, 6.379], [10.136, 1.412, 6.831], [8.926, 0.045, 12.426], [3.792, 0.491, 10.282], [8.237, 4.099, 6.127], [4.528, 6.225, 8.502], [1.031, 0.373, 12.271], [8.641, 9.618, 7.988], [7.549, 8.554, 5.136], [4.148, 2.885, 13.126], [1.17, 5.044, 11.45], [0.167, 6.698, 8.522], [8.772, 8.165, 7.286], [3.753, 8.69, 8.963], [2.874, 9.995, 9.369], [9.89, 0.076, 7.709], [9.079, 5.587, 12.181], [4.875, 1.532, 12.487], [0.75, 8.021, 7.725], [9.053, 8.934, 12.784], [1.44, 9.297, 11.903], [2.434, 0.303, 8.021], [7.118, 8.903, 10.57], [7.846, 8.245, 11.86], [2.193, 3.926, 10.845], [3.397, 4.558, 9.976], [5.025, 7.752, 8.546], [9.002, 6.321, 5.317], [6.095, 1.851, 10.234], [10.246, 2.674, 7.859], [10.093, 1.104, 11.937], [6.013, 2.256, 8.692], [2.843, 3.251, 12.156], [3.163, 4.462, 7.098], [10.362, 2.767, 9.508], [9.648, 4.12, 10.057], [6.058, 9.966, 11.211], [3.552, 1.296, 5.777], [1.809, 5.321, 6.796], [2.718, 8.604, 12.567], [9.44, 5.14, 6.345], [1.423, 5.681, 8.349], [2.34, 0.419, 6.412], [10.097, 5.423, 11.008], [8.935, 7.883, 5.677], [7.305, 10.165, 7.263], [1.644, 9.438, 10.255], [9.943, 2.459, 12.743], [4.047, 4.688, 8.49], [1.264, 8.144, 6.176], [5.156, 1.198, 7.795], [0.493, 4.634, 6.076], [6.148, 7.843, 9.76], [5.155, 0.803, 11.083], [9.844, 1.455, 10.326], [9.471, 5.82, 7.823], [0.996, 1.225, 6.006], [10.416, 8.448, 5.273], [0.045, 8.492, 12.293], [2.024, 6.709, 5.93], [6.22, 2.295, 5.668], [6.49, 9.203, 6.215], [7.465, 2.416, 7.984], [5.609, 8.139, 7.07], [10.256, 6.778, 10.061], [2.268, 9.375, 5.889], [1.448, 2.88, 9.877], [5.518, 10.246, 5.48], [4.397, 5.043, 23.814], [0.29, 5.035, 20.153], [6.882, 10.292, 22.047], [8.356, 3.292, 23.433], [9.372, 6.773, 19.734], [5.474, 8.498, 20.18], [7.388, 1.621, 16.435], [1.632, 3.289, 22.048], [4.399, 8.541, 23.811], [6.879, 3.293, 22.051], [9.604, 3.301, 21.846], [4.4, 1.542, 23.811], [6.931, 4.928, 16.493], [5.767, 5.043, 22.341], [4.357, 10.294, 21.854], [9.108, 4.287, 14.932], [2.71, 6.953, 17.98], [1.632, 6.789, 22.05], [1.957, 1.537, 23.861], [9.652, 1.544, 23.8], [7.837, 3.319, 18.354], [0.518, 5.039, 22.333], [0.194, 1.553, 20.089], [7.211, 8.543, 23.862], [1.956, 5.037, 23.863], [8.236, 5.082, 20.002], [10.477, 9.926, 17.944], [5.483, 1.537, 20.201], [9.386, 3.302, 19.777], [0.521, 8.538, 22.33], [4.353, 6.794, 21.855], [5.452, 5.094, 20.18], [7.948, 6.81, 18.182], [10.316, 3.659, 17.951], [6.732, 1.517, 18.49], [2.146, 4.225, 16.686], [6.831, 8.548, 18.598], [0.522, 1.538, 22.33], [7.212, 1.541, 23.861], [8.192, 1.539, 19.954], [7.956, 10.312, 18.256], [9.43, 10.347, 19.734], [4.154, 3.242, 19.784], [1.957, 8.54, 23.861], [2.944, 8.542, 20.01], [6.881, 6.792, 22.051], [1.634, 10.29, 22.045], [1.416, 5.184, 18.213], [8.29, 8.546, 20.01], [0.181, 6.855, 18.146], [9.65, 5.044, 23.807], [8.795, 3.177, 16.463], [9.652, 8.54, 23.802], [8.358, 6.79, 23.434], [4.352, 3.297, 21.856], [9.604, 6.793, 21.846], [7.21, 5.042, 23.864], [3.102, 3.288, 23.44], [8.358, 10.29, 23.431], [5.769, 1.541, 22.339], [9.608, 10.293, 21.846], [3.104, 10.288, 23.437], [0.288, 8.575, 20.217], [6.768, 5.12, 18.517], [5.426, 10.271, 18.222], [4.065, 6.799, 19.689], [3.104, 6.788, 23.44], [5.77, 8.542, 22.339], [3.999, 10.326, 19.64], [2.969, 4.9, 19.522], [5.299, 3.276, 18.154], [1.464, 8.529, 18.554], [10.035, 1.656, 15.963], [3.026, 1.637, 19.48], [7.889, 3.727, 12.867], [5.396, 6.868, 18.162], [6.951, 8.686, 16.506], [4.562, 4.316, 15.887], [4.399, 6.891, 12.573], [4.425, 8.554, 16.386], [8.748, 8.685, 14.362], [5.192, 4.124, 13.199], [7.39, 6.855, 15.463], [5.372, 6.94, 14.746], [2.777, 9.919, 17.862], [3.462, 2.621, 14.547], [8.704, 10.31, 16.166], [0.993, 3.309, 14.342], [1.394, 1.541, 17.652]]}, "structure_after_r2SCAN": {"cell_angstrom": [10.5, 10.5, 29.0], "elements": "O Si O O Si Si O O O O O Si O Si O Si O O Si O O O O Si Si O Si O Si O Si O O O Si Si O O Si O O O Si O Si O Si Si Si O O O Si Si O O O Si O O O O O O O Si O O O O O O O O O Hf Hf O O O O O O O O Hf O O O O O O O Hf O O O O O O Hf Hf O O O O Hf O Hf Hf O O O Hf Hf O O O O Hf O O O Hf O Hf O O O Hf Hf Hf O Hf O Hf O Hf Hf Hf Hf O O Hf O O Sr O O Sr Sr Sr O O Ho O O O Ho Sr Sr", "tags": "10000011001001100010110110111100101010111001000100110000111000100000101021221112222212211222121221111221111112211112122111212222222222111122111111111111111111111", "positions_angstrom": [[8.252, 9.47, 9.55], [5.124, 1.172, 6.158], [5.323, 3.706, 8.496], [8.865, 1.651, 5.861], [7.66, 2.62, 6.379], [10.136, 1.412, 6.831], [8.896, 0.048, 12.383], [3.804, 0.502, 10.265], [8.237, 4.099, 6.127], [4.528, 6.225, 8.502], [0.973, 0.444, 12.235], [8.641, 9.618, 7.988], [7.549, 8.554, 5.136], [4.085, 2.868, 13.072], [1.129, 4.993, 11.439], [0.167, 6.698, 8.522], [8.772, 8.165, 7.286], [3.753, 8.69, 8.963], [2.882, 10.006, 9.365], [9.89, 0.076, 7.709], [8.997, 5.63, 12.061], [4.862, 1.501, 12.5], [0.75, 8.021, 7.725], [9.071, 8.938, 12.714], [1.433, 9.386, 11.892], [2.434, 0.303, 8.021], [7.117, 8.904, 10.558], [7.863, 8.23, 11.816], [2.168, 3.893, 10.802], [3.371, 4.565, 9.961], [5.025, 7.752, 8.546], [9.002, 6.321, 5.317], [6.092, 1.851, 10.235], [10.246, 2.674, 7.859], [10.022, 1.14, 11.878], [6.013, 2.256, 8.692], [2.786, 3.141, 12.068], [3.163, 4.462, 7.098], [10.341, 2.756, 9.489], [9.633, 4.123, 9.995], [6.052, 9.959, 11.2], [3.552, 1.296, 5.777], [1.809, 5.321, 6.796], [2.721, 8.757, 12.595], [9.44, 5.14, 6.345], [1.423, 5.681, 8.349], [2.34, 0.419, 6.412], [10.065, 5.412, 10.957], [8.935, 7.883, 5.677], [7.305, 10.165, 7.263], [1.651, 9.466, 10.246], [9.805, 2.535, 12.581], [4.047, 4.688, 8.49], [1.264, 8.144, 6.176], [5.156, 1.198, 7.795], [0.493, 4.634, 6.076], [6.142, 7.844, 9.752], [5.154, 0.801, 11.088], [9.812, 1.423, 10.25], [9.471, 5.82, 7.823], [0.996, 1.225, 6.006], [10.416, 8.448, 5.273], [0.065, 8.525, 12.23], [2.024, 6.709, 5.93], [6.22, 2.295, 5.668], [6.49, 9.203, 6.215], [7.465, 2.416, 7.984], [5.609, 8.139, 7.07], [10.28, 6.789, 10.056], [2.268, 9.375, 5.889], [1.429, 2.868, 9.819], [5.518, 10.246, 5.48], [4.203, 5.297, 23.335], [0.103, 5.299, 19.68], [6.688, 10.546, 21.567], [8.162, 3.546, 22.954], [9.179, 7.036, 19.249], [5.264, 8.755, 19.687], [7.238, 1.853, 15.99], [1.438, 3.543, 21.568], [4.205, 8.795, 23.332], [6.685, 3.547, 21.572], [9.41, 3.554, 21.367], [4.206, 1.796, 23.332], [6.818, 5.085, 16.063], [5.573, 5.297, 21.862], [4.163, 10.548, 21.375], [9.048, 4.529, 14.606], [2.513, 7.181, 17.546], [1.438, 7.042, 21.571], [1.763, 1.791, 23.382], [9.458, 1.798, 23.32], [7.658, 3.548, 17.949], [0.324, 5.293, 21.854], [0.011, 1.794, 19.61], [7.017, 8.797, 23.383], [1.762, 5.29, 23.384], [8.05, 5.355, 19.527], [10.286, 10.165, 17.459], [5.299, 1.786, 19.728], [9.213, 3.528, 19.326], [0.327, 8.792, 21.851], [4.159, 7.048, 21.376], [5.261, 5.34, 19.713], [7.76, 7.061, 17.64], [10.159, 3.889, 17.519], [6.546, 1.755, 18.028], [1.937, 4.542, 16.194], [6.617, 8.8, 18.114], [0.328, 1.792, 21.851], [7.018, 1.795, 23.382], [8.004, 1.763, 19.503], [7.77, 10.548, 17.806], [9.245, 10.584, 19.266], [3.968, 3.478, 19.319], [1.763, 8.794, 23.382], [2.741, 8.79, 19.546], [6.687, 7.046, 21.572], [1.44, 10.543, 21.566], [1.223, 5.448, 17.76], [8.082, 8.776, 19.524], [-0.017, 7.106, 17.662], [9.456, 5.298, 23.328], [8.636, 3.406, 16.088], [9.458, 8.794, 23.323], [8.164, 7.044, 22.955], [4.158, 3.551, 21.377], [9.41, 7.047, 21.366], [7.016, 5.296, 23.385], [2.908, 3.542, 22.961], [8.164, 10.544, 22.952], [5.575, 1.795, 21.86], [9.413, 10.546, 21.366], [2.91, 10.542, 22.958], [0.092, 8.824, 19.731], [6.59, 5.345, 18.084], [5.238, 10.531, 17.743], [3.876, 7.043, 19.204], [2.91, 7.042, 22.961], [5.576, 8.796, 21.86], [3.816, 10.558, 19.167], [2.788, 5.122, 19.039], [5.133, 3.537, 17.7], [1.288, 8.768, 18.076], [9.878, 1.882, 15.574], [2.852, 1.875, 19.001], [7.72, 3.818, 12.72], [5.212, 7.083, 17.679], [6.725, 8.985, 16.041], [4.397, 4.676, 15.554], [4.352, 6.981, 12.311], [4.286, 8.985, 15.742], [8.784, 8.692, 14.276], [5.076, 4.15, 13.011], [7.29, 7.077, 15.227], [5.285, 7.091, 14.394], [2.607, 10.146, 17.381], [3.406, 2.666, 14.494], [8.594, 10.548, 15.795], [0.856, 3.598, 14.087], [1.26, 1.759, 17.181]]}, "notes_on_the_results": {"known_limit": "Where our DFT code holds a lanthanide's 4f shell in the core, it uses pslibrary's PAW files with an added f projector. That projector was set by agreement with VASP, so a repeat in VASP isn't wholly independent. "}, "run_times": ["melt and quench of 2 cells with the learned potential PET-MAD, 64 runs (161 atoms): 2,515 to 6,656 s each on 4 vCPUs (AMD EPYC, Intel Xeon).", "r²SCAN relaxation in our DFT code, 128 runs (161 atoms): 128 to 1,848 s each on 16 vCPUs (AMD EPYC, Intel Xeon).", "HSE06 single point in our DFT code, 4 runs (161 atoms): 502 to 836 s each on 16 vCPUs (AMD EPYC, Intel Xeon)."]}